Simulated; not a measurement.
{"formula": "Ca2CuO3", "space_group": "Immm", "property": "sound speeds, the Debye temperature, and rough estimates of the thermal conductivity", "method": {"name": "Christoffel's equation for sound, starting from the crystal as relaxed in revTPSS", "program": "VASP 6.6.1", "in_general": "The elastic constants, from strained cells in the ground state's own method, give the speeds and the Debye temperature. Cahill's model gives the conductivity of a glass, and Slack's formula a rough one for the crystal, with no scattering calculated and the anharmonicity guessed from Poisson's ratio. In our test on 51 measured crystals, with r²SCAN's elastic constants, Slack's was typically off by a factor of 2.6, either way. The ground state's own program gives the stresses. Our own scripts fit the elastic constants to them, and apply the published formulas."}, "values": {"longitudinal_sound_speed_of_a_polycrystal_in_km/s": null, "shear_sound_speed_of_a_polycrystal_in_km/s": null, "Debye_mean_of_the_sound_speeds_in_km/s": null, "highest_sound_speed_in_any_direction_in_km/s": null, "lowest_sound_speed_in_any_direction_in_km/s": null, "acoustic_impedance_of_a_polycrystal_in_MRayl": null, "Debye_temperature_from_the_elastic_constants_in_K": null, "least_lattice_thermal_conductivity_at_300_K_by_Cahill's_model_in_W/(m_K)": null, "lattice_thermal_conductivity_at_300_K_by_Slack's_formula_in_W/(m_K)": null}, "structure": {"cell": {"a": 3.246, "b": 3.797, "c": 12.129}, "sites": [["Ca", "4i", 0, 0, 0.3511], ["Cu", "2a", 0, 0, 0], ["O", "2d", 0.5, 0, 0.5], ["O", "4i", 0, 0, 0.1605]], "relaxed_in": "revTPSS", "starting_structure": "a measured one from the Crystallography Open Database"}, "notes_on_the_results": {"notes": ["Sound, from the elastic constants by VASP's revTPSS: not settled, since a strained cell's calculation failed."]}, "run_times": {"this_calculation": ["The learned potential PET-OMat, finite-difference Hessian to precondition DFT's relaxation (24 atoms): 11 s on 4 vCPUs (Intel Xeon).", "VASP, revTPSS relaxation in a fixed cell for the elastic constants, unfinished (24 atoms, 210 k-points, spin-polarised): 5.0 h on 32 vCPUs (AMD EPYC).", "Together these used 160 vCPU-hours."]}}